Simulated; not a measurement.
{"formula": "BaPd2In5", "space_group": "Immm", "property": "optical response and colour of a metal", "method": {"name": "r²SCAN", "program": "dft", "known_error": "In our tests on 21 metals, its reflectance near 633 nm missed the measured one by 4 percentage points in the median, but by 19 to 28 in copper, TiN and AuAl₂, and in an earlier test by 38 in VN."}, "notes": ["The spectrum is that of independent particles, without local fields or spin–orbit coupling. The free electrons' damping isn't calculated, but taken as 0.1 eV. The transitions between bands are smeared by 0.1 eV, and their lifetimes, which would smooth peaks and dips, are left out.", "A reflectance is a flat surface's at normal incidence, and the colour is that of its mirror reflection in daylight. They and ε are means over polarisations. The film is free-standing and has that mean ε, and the sunlight is AM1.5G. The sphere is far smaller than the wavelength, and a value for a range is a mean over photon energy.", "The lowest plasmon is taken as the first energy at which ε₁ rises through zero with an ε₂ under 2, or under 5 if that zero is sharp. The strongest peak of energy loss can lie far higher. Over 8 eV ε₁ often grazes zero, so the plasmon can be many eV wide, and another zero could have counted. Its energy hasn't been tested against measurement."], "values": {"unscreened_plasma_energy_of_free_electrons_eV": 4.58, "least_unscreened_plasma_energy_over_polarisations_eV": 3.95, "polarisation_of_plasmon_and_onset": "along a", "lowest_plasmon_eV": 11.12, "interband_onset_eV": null, "reflectance_percent": {"450 nm": 59, "550 nm": 65, "633 nm": 68, "650 nm": 68}, "permittivity_at_633_nm": {"ε1": -12, "ε2": 19}, "interband_ε2": {"0.5 eV": 43, "0.75 eV": 46, "1 eV": 52, "1.25 eV": 45, "1.5 eV": 31, "2 eV": 17, "3 eV": 8.7, "5 eV": 4.8}, "plasmonic_quality_−ε1/ε2_at_633_nm": 0.66, "colour_CIELAB": {"L*": 85, "a*": -1, "b*": 6, "C*": 6}, "sunlight_absorbed_by_an_opaque_piece_percent": 33, "daylight_through_a_10_nm_film_percent": 26, "width_of_hyperbolic_range_eV": 0.0, "absorption_of_a_small_sphere_in_water_um2_per_um3": {"400 to 700 nm": 20, "700 to 1350 nm": 3.7}, "mean_interband_ε2_from_800_to_2500_nm": 44}, "structure": {"cell": {"a": 4.484, "b": 7.948, "c": 10.982}, "sites": [["Ba", "2a", 0, 0, 0], ["Pd", "4j", 0.5, 0, 0.2626], ["In", "2d", 0.5, 0, 0.5], ["In", "8l", 0, 0.1933, 0.3449]], "relaxed_in": "r²SCAN", "starting_structure": "a calculated one from the Alexandria database"}, "ground_state": {"method": "r²SCAN", "program": "dft", "energy_above_hull_meV_per_atom": 0, "magnetic_order": "none"}, "notes_on_the_results": {"notes": ["The free electrons' plasma energy is 4.58 eV (5.2 along a, 3.9 along b and 4.5 along c). The plasmon is given for light polarised along a, where the crystal conducts best. That polarisation's ε₁ first rises through zero at 0.85 eV, but with an ε₂ of 42 that is too damped to count as a plasmon. The lowest zero that is sharp, or has little loss, is the plasmon at 11.12 eV.", "Up to 8 eV, the mean ε₂ of the transitions between bands has a local peak of 52 at 1.0 eV. For light polarised along a, the ε₂ of the transitions between bands is already over 1 at 0.3 eV, the lowest energy that is looked at, so no onset is given. A clear window, in which it stays under 1 just above the plasmon, is looked for only where the plasmon lies under 5 eV.", "At 633 nm, depending on the polarisation, it reflects 69% along a, 62% along b and 72% along c, a contrast of 10 points.", "The absorption of a small sphere of it in water has no strong, clear peak between 0.5 and 5 eV, but rises to 110 μm² per μm³ by 5 eV. The sphere's plasmon needs ε₁ near −3.5 and a small ε₂.", "From 0.64 eV to 1.05 eV, ε₁ is negative for one polarisation and positive for another. But to count as hyperbolic it has to be larger in size than ε₂ in both, and no such range is 0.05 eV wide. Within that stretch it comes nearest at 0.76 eV, where ε is −9.4 + 39i along a, 9.4 + 51i along b and 0.45 + 62i along c."]}, "run_times": {"this_property": ["r²SCAN single point with independent-particle optics (8 atoms, 288 k-points, 72-point k-mesh for the optics, 127 bands, k·p interpolation between the k-points): 94 s on 4 vCPUs (AMD EPYC)."]}}